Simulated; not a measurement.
{"formula": "C13H6F5N", "space_group": "P-1", "property": "orbital make-up of the electronic states", "method": {"name": "r²SCAN+rVV10, with Löwdin's projections of the states", "program": "our DFT code", "known_error": "In our tests on 61 crystals, our DFT code and VASP agreed within 0.05 eV on a centre and 1 point on a share nine times in ten, but another choice of orbitals often changes a share by 10 to 60% of itself, and typically moves a centre by 0.1 eV, or by 0.3 for an early metal's d and 0.7 for a metal's p."}, "notes": ["Our DFT code projects the states on free atoms' orbitals, made orthogonal by Löwdin's method, and our own script averages over energy, so counts and shares are approximate.", "A shell's centre is the mean energy of the middle 80% of its filled states, over all its element's atoms, and its marks are the means around their 10% and 90% points. Its count includes its share of the bonds, so a formally empty shell has one too.", "What a shell has below the lowest energy that is counted, as in the 2s bands of N, O and F, is left out, so its count can be short.", "Energies are from the valence-band top, and states are counted down to −12 eV. A shell may have gaps between its marks, so its centre is a mean and needn't be a level. Weight in a distant band can pull a mark far out, and the centre too.", "The shares of the highest filled and the lowest empty state are means over any states that are degenerate with them. Those within 0.3 eV can differ, since a flatter band nearby can outweigh that state.", "The rest of the states lies in shells that aren't named, such as most elements' outer s, or in no orbital, as between the atoms.", "The remaining notes are on the crystal's structure and ground state.", "In a crystal of molecules, the gap in r²SCAN+rVV10 was typically 35 to 45% narrower than by G₀W₀ in our tests."], "values": {"filled_shells": {"C 2p": {"electrons_per_atom": 2.6, "centre_eV": -5.23, "lower_mark_eV": -9.9, "upper_mark_eV": -0.8}, "H 1s": {"electrons_per_atom": 0.7, "centre_eV": -5.7, "lower_mark_eV": -9.9, "upper_mark_eV": -2.9}, "N 2p": {"electrons_per_atom": 3.6, "centre_eV": -3.1, "lower_mark_eV": -9.1, "upper_mark_eV": -0.2}, "F 2p": {"electrons_per_atom": 5.2, "centre_eV": -6.57, "lower_mark_eV": -9.6, "upper_mark_eV": -3.8}}, "shares_within_0.3_eV_of_the_valence_band_top_percent": {"C 2p": 62, "N 2p": 26, "F 2p": 5, "H 1s": 1, "the rest": 6}, "shares_within_0.3_eV_of_the_conduction_band_bottom_percent": {"C 2p": 85, "N 2p": 9, "F 2p": 3, "the rest": 3}, "shares_of_the_highest_filled_state_percent": {"C 2p": 79, "N 2p": 14, "F 2p": 5, "the rest": 2}, "shares_of_the_lowest_empty_state_percent": {"C 2p": 85, "N 2p": 8, "F 2p": 3, "the rest": 3}}, "structure": {"cell": {"a": 5.565, "b": 9.189, "c": 10.671, "alpha": 69.23, "beta": 82.59, "gamma": 82.9}, "sites": [["C", "2i", 0.0008, 0.3059, 0.1119], ["C", "2i", 0.0316, 0.0635, 0.6339], ["C", "2i", 0.0353, 0.8231, 0.1912], ["C", "2i", 0.0493, 0.1941, 0.9258], ["C", "2i", 0.0701, 0.717, 0.0051], ["C", "2i", 0.1058, 0.5733, 0.7149], ["C", "2i", 0.1087, 0.0827, 0.7451], ["C", "2i", 0.1089, 0.3615, 0.3431], ["C", "2i", 0.1544, 0.6004, 0.828], ["C", "2i", 0.2146, 0.2415, 0.1746], ["C", "2i", 0.2536, 0.7513, 0.2462], ["C", "2i", 0.268, 0.2669, 0.2877], ["C", "2i", 0.3148, 0.7775, 0.3578], ["H", "2i", 0.1417, -0.0096, 0.5835], ["H", "2i", 0.2207, 0.129, 0.9558], ["H", "2i", 0.2419, 0.6539, 0.0378], ["H", "2i", 0.2797, 0.0243, 0.7826], ["H", "2i", 0.3763, 0.6762, 0.2037], ["H", "2i", 0.4829, 0.7227, 0.4018], ["N", "2i", 0.1777, 0.8688, 0.4178], ["F", "2i", 0.1625, 0.3887, 0.4497], ["F", "2i", 0.2643, 0.4853, 0.6619], ["F", "2i", 0.363, 0.532, 0.8814], ["F", "2i", 0.3786, 0.1513, 0.1256], ["F", "2i", 0.473, 0.202, 0.3438]], "relaxed_in": "r²SCAN+rVV10", "starting_structure": "a measured one from the Crystallography Open Database"}, "ground_state": {"method": "r²SCAN+rVV10", "program": "our DFT code", "energy_above_hull_meV_per_atom": 375, "magnetic_order": "none"}, "notes_on_the_results": {"notes": ["The remaining notes are on the crystal's structure and ground state.", "Its volume ends 9% smaller than in the measured structure from which it began. The calculation leaves out thermal and zero-point expansion."]}, "run_times": {"this_property": ["Our DFT code, r²SCAN+rVV10 single point with density of states (50 atoms, 45 k-points, 420-point k-mesh for the density of states): 2.9 min on 16 vCPUs (Intel Xeon)."]}}